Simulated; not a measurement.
{"formula": "BaCu2SnSeS3", "space_group": "P1", "property": "Raman spectrum", "method": {"name": "harmonic modes at Γ, from force constants by displacements in r²SCAN+rVV10, and Born charges and Raman tensors by perturbation theory in r²SCAN, with Placzek's formula for a powder's areas at 532 nm and 300 K, off resonance", "program": "The DFT code, with our own scripts for the modes, their symmetries and their areas", "known_error": "In our tests on 40 insulators, half of 110 measured Raman lines were met within 1.4%, and nine in ten within 7%; the line of largest area was the one that is measured strongest in 8 of 10 crystals (whose spectra we took from memory), and no efficiency was set against a measured one."}, "notes": ["Strongest means of largest area. Widths aren't calculated, and a narrow line may stand taller.", "Only a few kinds of bond are examined in naming a mode's motion, so it may also stretch others.", "Polar modes are given at their transverse frequencies, with only the Raman area that is scattered within about 15 cm⁻¹ of those. Their longitudinal and oblique waves scatter at other frequencies, and are left out of the lines, the total and the shares.", "Copper's filled 3d levels lie too high in r²SCAN, which often makes the gap far too narrow, so the electrons' response may be several times too large.", "Stability away from Γ wasn't calculated.", "The values leave out spin–orbit coupling.", "The remaining notes are on the crystal's structure and ground state.", "r²SCAN+rVV10 puts Cu's and Ag's filled d levels too high, so such a compound's gap is typically 0.6 to 1.1 eV too narrow, and can close."], "caution": "Some of these results are doubtful; see the notes after them.", "structure": {"cell": {"a": 6.273, "b": 6.442, "c": 6.338, "alpha": 60.68, "beta": 60.45, "gamma": 79.04}, "sites": [["Ba", "1a", 0, 0, 0], ["Cu", "1a", 0.1981, 0.6132, 0.6552], ["Cu", "1a", 0.7738, 0.3732, 0.4918], ["Sn", "1a", 0.4936, 0.4932, 0.0094], ["Se", "1a", 0.4927, 0.8483, 0.5853], ["S", "1a", 0.1379, 0.4909, 0.4174], ["S", "1a", 0.5048, 0.1598, 0.9288], ["S", "1a", 0.8502, 0.4955, 0.0648]], "relaxed_in": "r²SCAN+rVV10", "starting_structure": "a calculated one from the Open Quantum Materials Database"}, "values": {"lines_allowed_by_symmetry": 21, "strongest_line_cm-1": 324, "strongest_line_percent_of_area": 31, "strongest_line_efficiency_1e-9_per_cm_per_sr": 11000, "total_efficiency_1e-9_per_cm_per_sr": 35000, "lines": [{"frequency_cm-1": 47, "symmetry": "A", "area_percent_of_strongest": null, "kinetic_energy_and_motion": "Ba 49%, Cu 26%"}, {"frequency_cm-1": 55, "symmetry": "A", "area_percent_of_strongest": 4, "kinetic_energy_and_motion": "Cu 33%, Ba 32%, Se 21%"}, {"frequency_cm-1": 65, "symmetry": "A", "area_percent_of_strongest": 40, "kinetic_energy_and_motion": "Cu 81%"}, {"frequency_cm-1": 76, "symmetry": "A", "area_percent_of_strongest": 20, "kinetic_energy_and_motion": "Cu 39%, Sn 30%, Se 20%"}, {"frequency_cm-1": 83, "symmetry": "A", "area_percent_of_strongest": 6, "kinetic_energy_and_motion": "Cu 70%"}, {"frequency_cm-1": 89, "symmetry": "A", "area_percent_of_strongest": 2, "kinetic_energy_and_motion": "Ba 51%, Cu 32%"}, {"frequency_cm-1": 100, "symmetry": "A", "area_percent_of_strongest": 2, "kinetic_energy_and_motion": "Sn 31%, Cu 28%, Ba 22%"}, {"frequency_cm-1": 130, "symmetry": "A", "area_percent_of_strongest": 5, "kinetic_energy_and_motion": "Sn 30%, Cu 29%, S 23%"}, {"frequency_cm-1": 136, "symmetry": "A", "area_percent_of_strongest": 3, "kinetic_energy_and_motion": "Se 48%, Ba 29%, S 19%"}, {"frequency_cm-1": 143, "symmetry": "A", "area_percent_of_strongest": 2, "kinetic_energy_and_motion": "S 61%"}, {"frequency_cm-1": 147, "symmetry": "A", "area_percent_of_strongest": 3, "kinetic_energy_and_motion": "Cu 59%, Sn 19%, S 18%"}, {"frequency_cm-1": 159, "symmetry": "A", "area_percent_of_strongest": "<1", "kinetic_energy_and_motion": "S 80%"}, {"frequency_cm-1": 175, "symmetry": "A", "area_percent_of_strongest": 4, "kinetic_energy_and_motion": "S 80%"}, {"frequency_cm-1": 202, "symmetry": "A", "area_percent_of_strongest": 38, "kinetic_energy_and_motion": "Se 47%, Cu 32%; stretches Cu–Se"}, {"frequency_cm-1": 233, "symmetry": "A", "area_percent_of_strongest": 35, "kinetic_energy_and_motion": "Se 55%, Sn 20%, Cu 15%"}, {"frequency_cm-1": 284, "symmetry": "A", "area_percent_of_strongest": 14, "kinetic_energy_and_motion": "S 79%, Cu 17%; stretches Cu–S"}, {"frequency_cm-1": 299, "symmetry": "A", "area_percent_of_strongest": 4, "kinetic_energy_and_motion": "S 80%; stretches Cu–S"}, {"frequency_cm-1": 309, "symmetry": "A", "area_percent_of_strongest": 11, "kinetic_energy_and_motion": "S 79%, Cu 17%; stretches Cu–S"}, {"frequency_cm-1": 324, "symmetry": "A", "area_percent_of_strongest": 100, "kinetic_energy_and_motion": "S 87%"}, {"frequency_cm-1": 347, "symmetry": "A", "area_percent_of_strongest": 19, "kinetic_energy_and_motion": "S 84%, Sn 15%"}, {"frequency_cm-1": 371, "symmetry": "A", "area_percent_of_strongest": 15, "kinetic_energy_and_motion": "S 86%; stretches Cu–S"}], "optical_modes_by_where_symmetry_allows_them": {"Raman and infrared": "21A"}, "mean_electronic_permittivity": 7.03}, "ground_state": {"method": "r²SCAN+rVV10", "program": "dft", "energy_above_hull_meV_per_atom": 34, "magnetic_order": "none"}, "notes_on_the_results": {"notes": ["Its lines under 50 cm⁻¹ aren't counted among the strongest, in the shares or in the efficiencies. They lie close to the laser's own line, and their areas go nearly as the inverse square of an unsure frequency. As calculated, and in percent of the strongest line above 50 cm⁻¹, the area is 3 at 47 cm⁻¹.", "In the vibration at 324 cm⁻¹, with the largest move of an atom taken as 0.1 Å, the first-order changes of length include −0.05 to +0.08 Å for Cu–S (2.21 to 2.29 Å long, and changing most at 2.21), −0.02 Å for Cu–Se (2.35 Å long), −0.11 to −0.06 Å for Sn–S (2.42 to 2.44 Å long), +0.02 Å for Sn–Se (2.54 Å long) and −0.01 to +0.06 Å for Ba–S (3.26 to 3.34 Å long, and changing most at 3.27).", "For the three strongest lines above 50 cm⁻¹, the sites with at least 15% of the kinetic energy are: S2 (46%) and S1 (27%) in the A line at 324 cm⁻¹; Cu2 (46%) and Cu1 (35%) in the A line at 65 cm⁻¹; Se (47%) and Cu1 (31%) in the A line at 202 cm⁻¹. An element's sites are numbered in the structure's order.", "With a least direct gap of only 1.12 eV in r²SCAN+rVV10, the Raman strengths are rough, and in our test a gap of 1.2 eV gave ZnO the wrong strongest line. They grow fast as a gap narrows, so any error in the gap shows in them, and a laser of 2.33 eV that is near the real gap, or above it, gives other strengths, by resonance.", "The remaining notes are on the crystal's structure and ground state.", "The crystal's relaxation moved far from the starting structure."]}, "run_times": {"this_property": ["r²SCAN+rVV10 finite-difference Γ-point phonons with their ground state (8 atoms, 5×5×5 k-mesh): 3.3 min on 16 vCPUs (AMD EPYC).", "r²SCAN DFPT permittivity and Born charges with their ground state (8 atoms, 5×5×5 k-mesh, further k-points of its own for the field's response): 1.9 min on 16 vCPUs (AMD EPYC).", "r²SCAN DFPT Raman tensors and χ⁽²⁾ with their ground state (8 atoms, 4×4×4 k-mesh, 8×8×8 k-mesh for the density and further k-points of its own for the field's response): 11 min on 16 vCPUs (Intel Xeon).", "Together these used 4.4 vCPU-hours."]}}